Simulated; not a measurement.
{"formula": "PuPd6Hg", "space_group": "P4/mmm", "property": "electric field gradients and quadrupole couplings", "method": {"name": "r²SCAN", "program": "our DFT code", "known_error": "These runs use our DFT code's usual PAW data, as the ground state did."}, "notes": ["The gradients are for atoms at rest. Vzz is the tensor's principal value of largest size. A coupling is the size of eQVzz/h, for the isotope's tabulated quadrupole moment Q (Stone, IAEA, INDC(NDS)-0833, 2021). A site's number counts its element's sites in the structure's order.", "Spin–orbit coupling is left out, which can move the gradients at and beside Pu and Hg. In our tests it moved some heavy elements' by next to nothing, and Bi's in Bi₂Se₃ by over half.", "We haven't compared a gradient at Hg with measurement, so the known error doesn't cover it.", "The gradients are those of the magnetic state, whose order, uneven filling of the orbitals or slight distortion can give a site a gradient or an asymmetry that the structure's symmetry forbids. Where it makes a site's atoms differ, the largest is given. An NQR line leaves out the hyperfine field of that order, which would split it.", "The remaining notes are on the crystal's structure and ground state.", "A partly filled 5f shell has several states in r²SCAN, and a calculation can end in one that is up to 0.1 eV per atom above the lowest, with another gap and another ranking of the magnetic orders. In our tests, r²SCAN's volumes for metals with moments on plutonium ran from 6% too small to 10% too large.", "The ground state's moments on plutonium are the spins alone, without the orbital moments that spin–orbit coupling brings. The real moments on plutonium, and their order, may be quite different, and in many such metals they vanish.", "DFT can miss strong correlation in the 5f bands of plutonium, so the real states at the Fermi level may be quite different.", "r²SCAN can give a metal moments that are too large, or that the real one lacks, and can choose the wrong order."], "caution": "Some of these results are doubtful; see the notes after them.", "structure": {"cell": {"a": 4.074, "c": 8.102}, "sites": [["Pu", "1a", 0, 0, 0], ["Pd", "1c", 0.5, 0.5, 0], ["Pd", "1d", 0.5, 0.5, 0.5], ["Pd", "4i", 0, 0.5, 0.2482], ["Hg", "1b", 0, 0, 0.5]], "relaxed_in": "r²SCAN", "starting_structure": "a calculated one from the Open Quantum Materials Database"}, "values": {"sites": {"Pu": {"Vzz_1e21_V_per_m2": null}, "Pd1": {"Vzz_1e21_V_per_m2": -14.0, "asymmetry": 0.1, "isotope": "105Pd", "quadrupole_coupling_size_MHz": 224, "highest_NQR_line_MHz": 67.1}, "Pd2": {"Vzz_1e21_V_per_m2": -4.03, "asymmetry": 0.03, "isotope": "105Pd", "quadrupole_coupling_size_MHz": 64.3, "highest_NQR_line_MHz": 19.3}, "Pd3": {"Vzz_1e21_V_per_m2": -8.28, "asymmetry": 0.14, "isotope": "105Pd", "quadrupole_coupling_size_MHz": 132, "highest_NQR_line_MHz": 39.5}, "Hg": {"Vzz_1e21_V_per_m2": 1.17, "asymmetry": 0.75, "Vzz_axis": "along c", "isotope": "201Hg", "quadrupole_coupling_size_MHz": 11.0, "highest_NQR_line_MHz": 5.99}}}, "ground_state": {"method": "r²SCAN", "program": "our DFT code", "energy_above_hull_meV_per_atom": 0, "magnetic_order": "antiferromagnetic", "kind_of_order_is_decided_in_this_method": false}, "notes_on_the_results": {"notes": ["In 10²¹ V/m², Vzz comes out as −1.71 (asymmetry 0.17) at Pu. That isn't given as a value, since the f shell may be partly filled, and this calculation can't be relied on for which of its orbitals are filled.", "The gradient at Pd1, Pd2 and Pd3 is what is left of large parts that cancel. In our repeats of gradients over 0.3 × 10²¹ V/m² that passed our other checks, our DFT code's and VASP's sizes differed by over a quarter at 3 of 36 sites of Pd.", "At Pd1, Pd2 and Pd3, a coarser mesh of k-points may change the gradient by up to a quarter, or by 0.04 × 10²¹ V/m² where it is small.", "The remaining notes are on the crystal's structure and ground state.", "Its orders lie further apart than couplings of spins could put them, mostly by their fillings of the 5f orbitals, so the order is in doubt."]}, "run_times": {"this_property": ["Our DFT code, r²SCAN single point with electric field gradients (16 atoms, 720 k-points, spin-polarised): 3.9 min on 16 vCPUs (Intel Xeon).", "Our DFT code, r²SCAN single point with electric field gradients on a coarser k-mesh as a check (16 atoms, 324 k-points, spin-polarised): 4.2 min on 16 vCPUs (Intel Xeon).", "Together these used 2.2 vCPU-hours."]}}